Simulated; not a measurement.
{"material": "Al0.67Sc0.33N with Ca on 8.33% of the cation sites and O on 8.33% of the anion sites, stress-free", "series": ["Wurtzites with 4 Ca on cation sites and 4 O on anion sites, in a cell of 48 formula units, stress-free: the host changes", "Al0.67Sc0.33N with 4 X on cation sites and 4 O on anion sites, in a cell of 48 formula units, stress-free: the element X changes", "Al0.67Sc0.33N with n Ca on cation sites and n O on anion sites, in a cell of 48 formula units, stress-free: the number n changes"], "method": "Plane-wave PAW DFT in our DFT code, with static nuclei, in a neutral periodic cell of 48 formula units, Al28Sc16Ca4N44O4. Structures were searched with the learned potential PET-MAD, which also proposed the steps, and relaxed on r²SCAN+rVV10's forces at the k-point (¼, ¼, ¼). Values in r²SCAN, PBEsol and LDA are each relaxed again in that functional, on its own lattice, and HSE06's are single points on the r²SCAN+rVV10 structures. Energies, gaps and charges are taken on four k-points that include Γ, after a search for lower electronic states, which also tries spin in the main method, and in the others if the gap is narrow. A gap is between the last filled and the first empty level there, a defect's included. The smooth cutoff is centred at 570 eV, or 510 eV in HSE06. The cell's size and c/a are free, and it keeps its hexagonal shape. The cations are in one fixed quasi-random arrangement. Coordinations are Hoppe's effective ones, with their weighted bond lengths. The dopants' and vacancies' sites aren't searched again in the reversed state, so it can differ in energy. Uniform reversal is a climbing elastic band on which the columns of atoms along c are held in step. The atoms are otherwise free. A barrier is its top over the starting state. That top wasn't tested for a second unstable direction, so a lower way may lie beside it. The polarisation is half the charge that a reversal moves along c, by Berry phases. Those phases, and the images' and the reversed state's energies, are at (¼, ¼, ¼). The steepest slope is the field along c at which the band's own path would run downhill throughout. Nothing is relaxed in a field, so it only estimates the intrinsic coercive field. Real films switch by nuclei and moving walls, at lower fields. The free path holds no atoms, and its barrier depends on the cell's size. It was searched with PET-MAD, on which its way between the saddles rests. The other methods have only the saddle that is highest in the main one.", "known_errors": ["The checks against measurements give mean differences, for r²SCAN+rVV10 unless another method is named. Our marks were set beforehand. A value's is in brackets, and changes between compositions or stresses have to be within 50% of their size, with 80% going the right way.", "The polarisation, against the remanent one of AlScN, AlBN, AlYN, AlGdN, GaScN and ZnMgO films: 7% off on 15 values (mark 10%); the changes are 37% off; 6 of 6 go the right way. This met our marks.", "The steepest slope of a uniform reversal's energy against its polarisation, in stress-free cells, against alloy films' coercive fields: 4.0 times as large on 9 values (mark 50%). This missed our marks. In clamped AlScN it's 6 times. Films switch by nuclei and moving walls.", "That slope's relative changes, against those of coercive fields: the changes are 39% off; 12 of 14 go the right way. This met our marks.", "Barriers have no measured values. Other dopants weren't checked, nor the effects of vacancies.", "VASP's r²SCAN+rVV10 differs by 1% on 6 barriers (of 228 meV per formula unit on average).", "In undoped crystals, on 24 barriers (of 409 meV per formula unit on average), the differences from the RPA are 3% for r²SCAN+rVV10, 4% for r²SCAN, 8% for PBEsol, 4% for LDA and 2% for HSE06.", "The free path is searched twice, the second time harder, and the lower sound one is kept. ", "Our DFT code warns that the Berry phases' mesh is coarse, but 2×2×4 k-points changed 7 polarisations by 0.2% at most.", "Another quasi-random arrangement of the dopants changed 12 uniform barriers by 4% on average, and 19 meV per formula unit at most."], "starting_state": {"r²SCAN+rVV10": {"a_A": 3.314, "c_A": 5.026, "c_over_a": 1.517, "mean_u": 0.3989, "least_and_most_buckling_of_a_column_A": [0.22, 0.65], "volume_per_cation_site_A3": 23.91, "by_element": {"Al": {"coordination": 4.0, "bond_A": 1.908, "bader_charge_e": 2.49}, "Sc": {"coordination": 4.0, "bond_A": 2.08, "bader_charge_e": 1.89}, "Ca": {"coordination": 4.2, "bond_A": 2.255, "bader_charge_e": 1.46}, "N": {"coordination": 3.7, "bond_A": 1.96, "bader_charge_e": -2.26}, "O": {"coordination": 3.2, "bond_A": 1.973, "bader_charge_e": -1.55}}}, "gap_eV": {"r²SCAN+rVV10": 3.4, "HSE06": 4.3}}, "uniform_reversal": {"by the layered hexagonal structure": {"motion": "Each buckled layer flattens, and buckles the other way.", "barrier_meV_per_formula_unit": {"r²SCAN+rVV10": 97.9, "r²SCAN": 107.6, "PBEsol": 67.0, "LDA": 58.9, "HSE06": 99.1}, "polarisation_uC_per_cm2": {"r²SCAN+rVV10": 99.0, "r²SCAN": 100.0, "PBEsol": 97.0, "LDA": 96.8}, "steepest_slope_as_a_field_there_and_back_MV_per_cm": {"r²SCAN+rVV10": [13.5, 12.7], "r²SCAN": [14.5, 13.8], "PBEsol": [10.0, 9.2], "LDA": [9.3, 8.4]}, "reversed_state's_energy_meV_per_formula_unit": {"r²SCAN+rVV10": 14.4, "r²SCAN": 14.4, "PBEsol": 13.0, "LDA": 13.0}, "r²SCAN+rVV10": {"anions'_mean_travel_against_the_cations_A": 1.006, "effective_charge_of_an_anion_over_that_travel_e": -2.94, "images": {"charge_switched_uC_per_cm2": [0.0, 6.1, 14.4, 26.6, 44.4, 70.2, 110.8, 133.7, 155.0, 170.7, 182.2, 191.2, 198.1], "energy_meV_per_formula_unit": [0.0, 5.2, 19.8, 44.3, 72.8, 92.7, 97.4, 94.4, 79.3, 57.0, 35.5, 19.9, 14.4], "largest_force_left_eV_per_A": 0.04}}, "top": {"r²SCAN+rVV10": {"a_A": 3.47, "c_A": 4.378, "c_over_a": 1.262, "mean_u": 0.5102, "least_and_most_buckling_of_a_column_A": [-0.08, 0.01], "volume_per_cation_site_A3": 22.83, "by_element": {"Al": {"coordination": 4.3, "bond_A": 1.972, "bader_charge_e": 2.5}, "Sc": {"coordination": 4.7, "bond_A": 2.111, "bader_charge_e": 1.89}, "Ca": {"bond_A": 2.249, "bader_charge_e": 1.43}, "N": {"coordination": 4.4, "bond_A": 2.024, "bader_charge_e": -2.27}, "O": {"coordination": 3.7, "bond_A": 2.052, "bader_charge_e": -1.57}}}, "gap_eV": {"r²SCAN+rVV10": 1.9, "HSE06": 2.73}}}}, "lowest_free_path_found": {"search": "PET-MAD relaxed 10 paths, towards 1 reversed state. The one that was kept, by its r²SCAN+rVV10 top, began as the route by the layered hexagonal structure, taken as a moving front. It has 17 high summits in PET-MAD, of which r²SCAN+rVV10 refined 1.", "barrier_meV_per_formula_unit": {"r²SCAN+rVV10": 62.7, "r²SCAN": 63.9, "PBEsol": 52.0, "LDA": 48.8, "HSE06": 61.1}, "r²SCAN+rVV10": {"barrier_eV_per_cell": 3.01, "barrier_over_the_lowest_uniform_one": 0.64, "columns_at_the_top": {"under a fifth of the way": 4, "on their way": 7, "over four fifths of the way": 13}}, "top": {"r²SCAN+rVV10": {"a_A": 3.378, "c_A": 4.804, "c_over_a": 1.422, "mean_u": 0.5307, "least_and_most_buckling_of_a_column_A": [-0.53, 0.48], "volume_per_cation_site_A3": 23.74, "by_element": {"Al": {"coordination": 3.9, "bond_A": 1.913, "bader_charge_e": 2.49}, "Sc": {"coordination": 4.2, "bond_A": 2.095, "bader_charge_e": 1.89}, "Ca": {"coordination": 4.3, "bond_A": 2.268, "bader_charge_e": 1.46}, "N": {"coordination": 3.7, "bond_A": 1.969, "bader_charge_e": -2.27}, "O": {"coordination": 3.0, "bond_A": 1.965, "bader_charge_e": -1.56}}}, "gap_eV": {"r²SCAN+rVV10": 2.54, "HSE06": 3.38}}}, "changes": {"from": "AlN with Sc on 33.3% of the cation sites, stress-free", "the barrier to uniform reversal by the layered hexagonal structure, in meV per formula unit": {"r²SCAN+rVV10": 16.1, "r²SCAN": 16.4, "PBEsol": 14.3, "LDA": 12.9, "HSE06": 18.8, "methods_agree_on_the_sign": "yes"}, "the barrier on the lowest free path found, in meV per formula unit": {"r²SCAN+rVV10": 2.7, "r²SCAN": 5.8, "LDA": -8.0, "HSE06": 4.2, "methods_agree_on_the_sign": "no"}, "the polarisation that reverses by the layered hexagonal structure, in μC/cm²": {"r²SCAN+rVV10": -11.5, "r²SCAN": -11.3, "PBEsol": -11.4, "LDA": -11.8, "methods_agree_on_the_sign": "yes"}}, "r²SCAN+rVV10_structure_at_the_top_by_the_layered_hexagonal_structure": {"cell_A": [[10.41, 0.0, 0.0], [0.0, 12.021, 0.0], [0.0, 0.0, 8.756]], "fractional_positions": {"Al": "0.9992 0.0061 0.9724; 0.1621 0.2410 0.9688; 0.0001 0.1574 0.2303; 0.9960 0.0016 0.4708; 0.1597 0.2427 0.4750; 0.9966 0.1539 0.7135; 0.1621 0.9247 0.2243; 0.9917 0.4964 0.4589; 0.9931 0.6736 0.7169; 0.1587 0.9207 0.7181; 0.3313 0.1659 0.2242; 0.5029 0.4119 0.2242; 0.5052 0.2471 0.4678; 0.3372 0.4971 0.9841; 0.5028 0.7561 0.9677; 0.5009 0.9224 0.2250; 0.5071 0.7589 0.4753; 0.5038 0.9193 0.7181; 0.8415 0.2301 0.9680; 0.6691 0.1618 0.2328; 0.6666 0.9998 0.4697; 0.8350 0.2371 0.4766; 0.6704 0.1584 0.7127; 0.8325 0.9315 0.2315; 0.6669 0.5030 0.4721; 0.8284 0.7590 0.4873; 0.6663 0.6780 0.7140; 0.8330 0.9266 0.7106", "Sc": "0.1682 0.4008 0.2249; 0.0038 0.4950 0.9846; 0.1636 0.7558 0.9705; 0.1617 0.7553 0.4728; 0.3280 0.9976 0.9743; 0.5033 0.2476 0.9804; 0.3336 0.0002 0.4703; 0.3333 0.1651 0.7204; 0.5076 0.4159 0.7202; 0.3412 0.6733 0.2213; 0.3367 0.4967 0.4615; 0.3423 0.6746 0.7228; 0.6681 0.0011 0.9745; 0.8254 0.3980 0.2325; 0.8321 0.7653 0.9565; 0.6625 0.6763 0.2285", "Ca": "0.1624 0.4138 0.7219; 0.9894 0.6743 0.2250; 0.8314 0.4070 0.7208; 0.6734 0.5056 0.9708", "N": "0.9988 0.9987 0.2335; 0.1635 0.2294 0.2330; 0.9987 0.1610 0.4744; 0.1526 0.4107 0.4680; 0.9963 0.9967 0.7223; 0.1515 0.2293 0.7247; 0.0029 0.1629 0.9827; 0.1774 0.4088 0.9828; 0.9940 0.4886 0.2230; 0.1770 0.7686 0.2265; 0.9813 0.6624 0.4899; 0.1533 0.9263 0.4789; 0.1576 0.7579 0.7232; 0.9936 0.6663 0.9594; 0.1506 0.9261 0.9760; 0.3334 0.0021 0.2280; 0.5029 0.2455 0.2359; 0.3344 0.1775 0.4725; 0.5088 0.4080 0.4732; 0.3326 0.9880 0.7248; 0.5169 0.2415 0.7232; 0.3237 0.1705 0.9838; 0.4874 0.4155 0.9825; 0.3434 0.4940 0.2276; 0.5016 0.7678 0.2338; 0.3466 0.6727 0.4786; 0.5110 0.9171 0.4772; 0.5125 0.7628 0.7221; 0.3459 0.6623 0.9739; 0.4976 0.9105 0.9791; 0.6641 0.0011 0.2356; 0.8353 0.2265 0.2357; 0.6667 0.1619 0.4729; 0.8351 0.4073 0.4697; 0.6665 0.9986 0.7192; 0.8347 0.2193 0.7226; 0.6796 0.1697 0.9854; 0.6575 0.4984 0.2455; 0.6694 0.6777 0.4777; 0.8325 0.9227 0.4738; 0.6596 0.5219 0.7059; 0.8306 0.7639 0.7151; 0.6615 0.6890 0.9751; 0.8446 0.9323 0.9833", "O": "0.9947 0.5218 0.7226; 0.3430 0.5053 0.7354; 0.8490 0.3846 0.9822; 0.8199 0.7801 0.2372"}}, "run_times": ["one route's r²SCAN+rVV10 relaxations and elastic bands in our DFT code, with starts and steps from PET-MAD (96 atoms): 681 s on 8 vCPUs (AMD EPYC).", "a search for paths with PET-MAD, and its r²SCAN+rVV10 saddles in our DFT code, 2 runs (96 atoms): 4,232 to 8,117 s each on 16 vCPUs (Intel Xeon).", "r²SCAN+rVV10 single points in our DFT code, with a search for lower electronic states and Bader charges (96 atoms): 902 s on 8 vCPUs (Intel Xeon).", "the phases, bands and saddle relaxed again in r²SCAN, in our DFT code, with steps from PET-MAD (96 atoms): 516 s on 8 vCPUs (AMD EPYC).", "r²SCAN single points in our DFT code, with a search for lower electronic states (96 atoms): 1,366 s on 8 vCPUs (Intel Xeon).", "the phases, bands and saddle relaxed again in PBEsol, in our DFT code, with steps from PET-MAD (96 atoms): 775 s on 8 vCPUs (Intel Xeon).", "PBEsol single points in our DFT code, with a search for lower electronic states (96 atoms): 175 s on 8 vCPUs (Intel Xeon).", "the phases, bands and saddle relaxed again in LDA, in our DFT code, with steps from PET-MAD (96 atoms): 654 s on 8 vCPUs (Intel Xeon).", "LDA single points in our DFT code, with a search for lower electronic states (96 atoms): 73 s on 8 vCPUs (Intel Xeon).", "HSE06 single points in our DFT code, with a search for lower electronic states (96 atoms): 819 s on 16 vCPUs (AMD EPYC).", "r²SCAN+rVV10 single points in our DFT code, with a search for lower electronic states and Berry phases (96 atoms): 502 s on 8 vCPUs (AMD EPYC).", "r²SCAN single points in our DFT code, with a search for lower electronic states and Berry phases (96 atoms): 978 s on 8 vCPUs (Intel Xeon).", "PBEsol single points in our DFT code, with a search for lower electronic states and Berry phases (96 atoms): 133 s on 8 vCPUs (Intel Xeon).", "LDA single points in our DFT code, with a search for lower electronic states and Berry phases (96 atoms): 181 s on 8 vCPUs (Intel Xeon)."]}